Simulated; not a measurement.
{"formula": "C2H7N4NaO2", "space_group": "Pnma", "property": "surface energy and band edges", "of": {"face": "(1 1 0)", "termination": "H (out of H4N4), with H (out of NaCHO2) at 0.73 Å, C (out of CHN2) at 0.93 Å, half a plane of H at 1.29 Å, HN2 (out of CHN2) at 1.72 Å, NaCO2 (out of NaCHO2) at 1.93 Å, H at 2.09 Å, H3N4 (out of H4N4) at 2.51 Å and H at 2.98 Å beneath it as cut"}, "method": {"name": "r²SCAN+rVV10 on a slab, with HSE06 for the band edges that are marked so", "program": "dft", "known_error": "In our tests on ten faces, ionisation energies were on average 0.4 eV off in HSE06 and 0.8 in r²SCAN, and up to 1.1 and 1.7 too low (MgO), and seven faces' affinities 0.3 and 0.4 eV off on average, and up to 0.9 and 1.2; the surface energy is untested."}, "notes": ["The band edges are the crystal's own, and leave out the face's states in the gap.", "Layers, chains or molecules can stay where the learned potential left them, with forces under the limit, so the outer atoms' moves are unsure.", "The cut isn't flat, but goes round some atoms.", "The cut breaks 3.5 Na–O (2.40 Å) and 1.7 Na–N (2.51 Å) bonds per nm², besides 3.5 H···N (1.89 to 1.93 Å) hydrogen bonds, for the two new faces together.", "The slab is bare and stoichiometric. A learned potential (PET-OMat) chose its cut and starting positions, from which r²SCAN+rVV10 relaxed it, with its middle held. A reconstruction may have been missed.", "The remaining notes are on the crystal's structure and ground state.", "The gap in r²SCAN+rVV10 is typically 20 to 30% too narrow, by our tests."], "caution": "Some of these results are doubtful; see the notes after them.", "values": {"surface_energy_J_per_m2": 0.3, "ionisation_energy_eV": 6.74, "electron_affinity_eV": 1.43, "ionisation_energy_hse06_eV": 7.25, "electron_affinity_hse06_eV": 0.89, "gap_at_face_eV": 5.13, "filled_surface_states_above_valence_top_eV": 0.18, "tensile_surface_stress_averaged_over_directions_N_per_m": 0.1, "outer_atoms_move_out_from_slab_middle_A": {"H": -0.64}}, "structure": {"cell": {"a": 6.833, "b": 6.748, "c": 12.01}, "sites": [["Na", "4c", 0.1331, 0.25, 0.2241], ["C", "4c", 0.1182, 0.25, 0.518], ["C", "4c", 0.3339, 0.25, 0.5282], ["O", "8d", 0.1263, 0.5098, 0.7796], ["N", "4c", 0.0169, 0.25, 0.4228], ["N", "4c", 0.3163, 0.25, 0.938], ["N", "4c", 0.3284, 0.25, 0.0469], ["N", "4c", 0.4974, 0.25, 0.8946], ["H", "4c", 0.3751, 0.25, 0.6157], ["H", "8d", 0.0777, 0.0789, 0.7212], ["H", "8d", 0.1028, 0.6197, -0.0115], ["H", "8d", 0.1755, 0.0778, 0.8379]], "relaxed_in": "r²SCAN+rVV10", "starting_structure": "a measured one from the Crystallography Open Database", "slab": {"atoms": 320, "thickness_A": 24.0, "surface_cell": {"a": 9.6, "b": 12.01, "gamma": 90.0}}}, "ground_state": {"method": "r²SCAN+rVV10", "program": "dft", "energy_above_hull_meV_per_atom": 155, "magnetic_order": "none"}, "notes_on_the_results": {"notes": ["Relaxing moves H atoms by up to 1.2 Å, so the values are of a face that has rearranged, and may no longer end as it was cut.", "Hydrogen atoms well under the face turn as it relaxes, so a thicker slab may have a lower surface energy, and a thinner slab gives 0.3 J/m².", "Another cut of this face gives 0.36 J/m².", "The remaining notes are on the crystal's structure and ground state.", "Its volume ends 7% smaller than in the measured structure from which it began. The calculation leaves out thermal and zero-point expansion."]}, "run_times": {"this_property": ["The learned potential PET-OMat, first guess at the structure, which DFT may not use (64 atoms): 9 s on 4 vCPUs (Intel Xeon).", "The learned potential PET-OMat, screening and relaxations of candidate slabs, 5 runs: from 11 s (at most 128 atoms) to 27 min (at most 200 atoms, 7 faces) on 16 vCPUs (Intel Xeon), summing to 62 min.", "r²SCAN+rVV10 relaxation in a fixed cell, 8 runs (cell with vacuum): from 73 s (192 atoms, 6 k-points, 6 steps) to 8.4 min (320 atoms, 4 k-points, 14 steps) on 16 vCPUs, summing to 28 min.", "r²SCAN+rVV10 single point, 15 runs: from 5 s (64 atoms, 30 k-points) to 3.2 min (320 atoms, 6 k-points, cell with vacuum) on 16 vCPUs, summing to 12 min.", "r²SCAN+rVV10 single point with band energies, 5 runs: from 10 s (64 atoms, 18 k-points, bands at 1 k-point) to 5.3 min (320 atoms, 6 k-points, bands at 14 k-points, cell with vacuum) on 16 vCPUs (Intel Xeon), summing to 13 min.", "r²SCAN+rVV10 single point with band energies (64 atoms, 8 k-points, bands at 1 k-point): 16 s on 4 vCPUs (Intel Xeon).", "HSE06 single point with band energies (64 atoms, 8 k-points, bands at 3 k-points): 23 s on 16 vCPUs (Intel Xeon).", "HSE06 single point, 4 runs (2 k-points, cell with vacuum): from 40 s (128 atoms) to 4.4 min (192 atoms) on 16 vCPUs, summing to 9.2 min.", "Together these used 33 vCPU-hours.", "These runs were for 4 cuts of its faces together."]}}